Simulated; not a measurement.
{"formula": "HoZrSb", "space_group": "I4/mmm", "property": "relaxed structure and formation energy", "method": {"name": "r²SCAN+rVV10", "program": "our DFT code", "known_error": "On compounds with a large volume per atom in our tests, it missed measured formation enthalpies by 0.06 eV per atom and volumes by 1.7% on average. Its competing phases and elements may have used one too. Put on one zero, their energies agreed within 0.13 meV per atom in nine of ten, but about one magnetic run in fifty ended in another state."}, "notes": ["A learned potential took the relaxation's first steps, and DFT finished it. No distortion of lower symmetry was looked for, except any that an order of spins or orbitals brings, so the crystal may be unstable against one.", "The values with spin–orbit coupling rest on a further run, with no atom moved and the spins started along c. All the others leave it out.", "The hull is built from a list of measured and predicted phases of these elements, in the same method. Most of those were relaxed by a learned potential and then loosely by DFT, which in a few left the potential's cell as it was.", "The states at the Fermi level are averaged over about 0.1 eV.", "Our list of phases has no other structure of this formula, so none was compared.", "Ho is calculated as trivalent, with its 4f electrons held in the core, so their moment and levels are left out. Its PAW file is pslibrary's, regenerated with an added f projector that was set by agreement with VASP.", "Holding 4f in the core leaves false steps in formation energy from one lanthanide to the next. The energy above the hull mostly cancels these steps. A frozen 4f shell overstates the lanthanides' contraction. In our r²SCAN tests against measured cells, insulators' volumes were typically 2% too large with Pr or Nd and 1 to 2% too small with Dy to Tm, against 0.5% too large with Y, La or Lu.", "Its values with spin–orbit coupling are our DFT code's without it, plus the changes that VASP finds in r²SCAN, since our DFT code can't add it with our PAW files that hold 4f electrons in the core."], "caution": "Some of these results are doubtful; see the notes after them.", "values": {"formation_energy_eV_per_atom": -0.945, "energy_above_hull_meV_per_atom": 0, "band_gap_eV": 0.0, "states_at_fermi_level_per_eV_per_atom": 0.93, "unenhanced_sommerfeld_coefficient_mJ_per_K2_per_mol_of_atoms": 2.18, "density_g_per_cm3": 8.47, "volume_Å3_per_atom": 24.71, "magnetic_order_without_4f_moments": "ferromagnetic", "kind_of_order_is_decided_in_this_method": false, "net_moment_without_4f_moments_μB_per_formula_unit": 0.18, "formation_energy_with_spin_orbit_eV_per_atom": -0.941, "band_gap_with_spin_orbit_eV": 0.0, "dimensions_of_bonding": 3, "is_polar": false, "nearest_neighbours_Å": {"Zr–Zr": 3.0, "Zr–Sb": 3.06, "Ho–Sb": 3.08}, "neighbours": {"Ho": "5 Sb (4 at 3.08 and 1 at 3.12 Å), 4 Zr at 3.60 Å and 4 Ho at 3.85 Å", "Zr": "4 Zr at 3.00 Å, 4 Sb at 3.06 Å and 4 Ho at 3.60 Å [distorted cuboctahedron]", "Sb": "4 Zr at 3.06 Å and 5 Ho (4 at 3.08 and 1 at 3.12 Å)"}, "lowest_mixture_of_other_formulas": [{"formula": "Ho3Zr2Sb3", "space_group": "P6_3/mcm", "share_of_atoms": 0.889, "formation_energy_eV_per_atom": -1.043, "structure_is_from": "Alexandria"}, {"formula": "Zr", "share_of_atoms": 0.111}], "energy_above_that_mixture_meV_per_atom": -17}, "structure": {"cell": {"a": 4.24, "c": 16.494}, "sites": [["Ho", "4e", 0, 0, 0.1766], ["Zr", "4c", 0, 0.5, 0], ["Sb", "4e", 0, 0, 0.366]], "relaxed_in": "r²SCAN+rVV10", "before_relaxation": {"source": "a calculated one from the Materials Project", "space_group": "I4/mmm", "cell": {"a": 4.261, "c": 16.558}, "sites": [["Ho", "4e", 0, 0, 0.1762], ["Zr", "4c", 0, 0.5, 0], ["Sb", "4e", 0, 0, 0.366]]}}, "measured": ["The measured magnetic order is ferromagnetic, canted, with an antiferromagnetic component along a, at 2 K, by neutron diffraction (Morozkin et al., Journal of Alloys and Compounds, 2004). The calculation holds the 4f electrons of Ho in the core, and so leaves out their moments.", "The measured ordered moment of its Ho atoms is 5.11 μB, at 2 K, by neutron diffraction (Morozkin et al., Journal of Alloys and Compounds, 2004). The calculation holds the 4f electrons of Ho in the core, and so leaves out their moments.", "The measured Curie temperature is 22 ± 2 K, by neutron diffraction (Morozkin et al., Journal of Alloys and Compounds, 2004). The calculation holds the 4f electrons of Ho in the core, and so leaves out their moments.", "A real order can be non-collinear, or repeat over a longer distance than any of the few arrangements that are calculated.", "An ordered moment that is measured by neutrons includes the orbital part, and in an antiferromagnet is lowered by zero-point fluctuations of the spins, while a calculated one is the spin within a sphere."], "notes_on_the_results": {"notes": ["Another state ties with parallel spins, which are shown by convention.", "The formation energy is relative to hcp Ho (taken without spin, though weak 5d moments would lower it by about 20 meV per atom), ω-Zr (lower in r²SCAN+rVV10 than its usual form) and rhombohedral Sb.", "The relaxed crystal is itself among the listed phases, one from the Materials Project, and the Materials Project or the COD lists a sample in its space group.", "The magnetic order is undecided, since the lowest states are too close to rank with confidence. DFT often gives a metal weak moments, outside its 4f shells, that the real one lacks, so this one's may not be real.", "Its states at the Fermi level have no value with spin–orbit coupling, since the ground state and the further runs with it and without it don't all have the same net moment, which may or may not be the coupling's doing."]}, "run_times": {"relaxation_and_ground_state": ["Our DFT code, r²SCAN+rVV10 single point, 11 runs (6 atoms): from 8 s (400 k-points, light settings) to 35 s (576 k-points, spin-polarised) on 4 vCPUs (AMD EPYC), summing to 3.4 min.", "Our DFT code, r²SCAN+rVV10 single point, 6 runs (spin-polarised): from 10 s (6 atoms, 400 k-points, light settings) to 48 s (12 atoms, 288 k-points) on 16 vCPUs (AMD EPYC), summing to 2.1 min.", "Our DFT code, r²SCAN+rVV10 relaxation (6 atoms, 243 k-points, spin-polarised, 5 steps): 12 s on 16 vCPUs (AMD EPYC).", "Our DFT code, r²SCAN+rVV10 single point with band energies (6 atoms, 576 k-points, bands at 157 k-points, spin-polarised): 12 s on 16 vCPUs (AMD EPYC)."]}}